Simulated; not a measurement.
{"formula": "CsK2GaBr4", "space_group": "Cmcm", "property": "effective masses", "method": {"name": "r²SCAN+rVV10 without spin–orbit coupling or phonons, as the bare bands' conductivity masses, averaged over each edge's carriers at 300 K", "program": "The DFT code and BoltzTraP2 26.3.1", "known_error": "In our tests against HSE06 with spin–orbit coupling, r²SCAN's mean masses were 8% off for the electrons of 12 semiconductors and 13% off for the holes of nine, which were mostly too light."}, "notes": ["A carrier's mass is the harmonic mean over directions.", "The distance to the next band is the least at one k-point, among the states within 0.1 eV of the edge.", "Values are capped at 50 mₑ. A heavier mass is only rough, and the interpolation's noise can make it far too light.", "Coordinates of k are in the reciprocal axes of the conventional cell.", "The remaining notes are on the crystal's structure and ground state.", "The gap of a halide in r²SCAN+rVV10 is typically 25 to 35% too narrow, by our tests."], "values": {"electron_mass_mₑ": 1.8, "electron_masses_by_direction_mₑ": {"along a": 0.93, "along b": 2.8, "along c": 4.0}, "electron_density_of_states_mass_mₑ": 3.6, "effective_density_of_conduction_states_at_300_K_per_cm3": 1.7e+20, "conduction_bottom_at": "zone-boundary point k = (0, 1, 0)", "distance_to_the_next_conduction_band_eV": 0.0, "hole_mass_mₑ": 2.8, "hole_masses_by_direction_mₑ": {"along a": 0.94, "along b": "over 50", "along c": "over 50"}, "hole_density_of_states_mass_mₑ": 8.2, "effective_density_of_valence_states_at_300_K_per_cm3": 5.9e+20, "valence_top_at": "zone-boundary point k = (0.5, 0.5, 0)", "distance_to_the_next_valence_band_eV": 0.0}, "structure": {"cell": {"a": 5.097, "b": 15.858, "c": 14.813}, "sites": [["Cs", "4c", 0, 0.1325, 0.25], ["K", "8f", 0, 0.3782, 0.0505], ["Ga", "4c", 0, 0.8773, 0.25], ["Br", "4a", 0, 0, 0], ["Br", "4c", 0, 0.4747, 0.25], ["Br", "8f", 0, 0.2506, 0.6165]], "relaxed_in": "r²SCAN+rVV10", "starting_structure": "a calculated one from the Alexandria database"}, "ground_state": {"method": "r²SCAN+rVV10", "program": "dft", "energy_above_hull_meV_per_atom": 129, "magnetic_order": "none"}, "notes_on_the_results": {"notes": ["Holes, whose edge lies at the zone-boundary point k = (0.5, 0.5, 0): 0.94 mₑ along a, 130 along b and 130 along c, with a harmonic mean of 2.79. Their density-of-states mass, with all bands and valleys, is 8.21 mₑ. At the edge's own wavevector, the next band lies 0.02 eV lower. Among the states within 0.1 eV of the edge, that vertical distance falls to zero."]}, "run_times": {"this_property": ["r²SCAN+rVV10 single point with band energies, 6 runs (16 atoms, 24 k-points): from 5 s (bands at 28 k-points) to 19 s (bands at 320 k-points) on 16 vCPUs (AMD EPYC), summing to 77 s.", "r²SCAN+rVV10 single point with band energies (16 atoms, 24 k-points, bands at 1 k-point): 7 s on 4 vCPUs (AMD EPYC).", "BoltzTraP2, band interpolation and Boltzmann transport (16 atoms, 6 bands, 480 irreducible k-points): 7 s on 4 vCPUs (AMD EPYC).", "Together these used 21 vCPU-minutes."]}}